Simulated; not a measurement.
{"formula": "Y3ZnN", "space_group": "Cmcm", "property": "electric field gradients and quadrupole couplings", "method": {"name": "r²SCAN", "program": "dft", "known_error": "In our tests on 74 crystals, none a known magnet or with a U, 83 quadrupole couplings lay typically 10% from the measured ones, but small ones can be far off, and in four salts with nearly degenerate d orbitals Fe's Mössbauer splittings were mostly 1.6 to 3 times too large."}, "notes": ["The gradients are for atoms at rest. Vzz is the tensor's principal value of largest size. A coupling is the size of eQVzz/h, for the isotope's tabulated quadrupole moment Q (Stone, IAEA, INDC(NDS)-0833, 2021). A site's number counts its element's sites in the structure's order.", "The gradients are those of the magnetic state, whose order, uneven filling of the orbitals or slight distortion can give a site a gradient or an asymmetry that the structure's symmetry forbids. Where it makes a site's atoms differ, the largest is given. An NQR line leaves out the hyperfine field of that order, which would split it.", "The remaining notes are on the crystal's structure and ground state.", "r²SCAN can give a metal moments that are too large, or that the real one lacks, and can choose the wrong order."], "caution": "Some of these results are doubtful; see the notes after them.", "values": {"sites": {"Y1": {"Vzz_1e21_V_per_m2": -7.76, "asymmetry": 0.32}, "Y2": {"Vzz_1e21_V_per_m2": 6.01, "asymmetry": 0.28}, "Zn": {"Vzz_1e21_V_per_m2": 5.03, "asymmetry": 0.34, "isotope": "67Zn", "quadrupole_coupling_size_MHz": 14.8, "highest_NQR_line_MHz": 4.35}, "N": {"Vzz_1e21_V_per_m2": 0.54, "asymmetry": 0.46, "Vzz_axis": "towards a neighbouring Y", "isotope": "14N", "quadrupole_coupling_size_MHz": 0.269, "highest_NQR_line_MHz": 0.232}}}, "structure": {"cell": {"a": 3.582, "b": 12.548, "c": 9.542}, "sites": [["Y", "4c", 0, 0.0582, 0.25], ["Y", "8f", 0, 0.3759, 0.0556], ["Zn", "4c", 0, 0.7459, 0.25], ["N", "4a", 0, 0, 0]], "relaxed_in": "r²SCAN", "starting_structure": "a calculated one from the Alexandria database"}, "ground_state": {"method": "r²SCAN", "program": "dft", "energy_above_hull_meV_per_atom": 71, "magnetic_order": "ferromagnetic", "kind_of_order_is_decided_in_this_method": false}, "notes_on_the_results": {"notes": ["By Löwdin's projections, N's p orbital along the axis of Vzz holds 1.41 electrons, and the two across it 1.43 each on average. These counts move charge from anions to cations, so they compare only between sites with like neighbours, and to about 0.03 electron. In our tests an imbalance of under 0.2 electron followed the gradient poorly.", "At Y1, Y2 and Zn, a coarser mesh of k-points may change the gradient by up to a quarter, or by 0.04 × 10²¹ V/m² where it is small.", "The remaining notes are on the crystal's structure and ground state.", "The crystal lies 71 meV per atom above another structure of this formula, one from Alexandria in space group Pnma."]}, "run_times": {"this_property": ["r²SCAN single point with electric field gradients, 2 runs (10 atoms, spin-polarised): 74 s (864 k-points) and 96 s (1,920 k-points) on 16 vCPUs (AMD EPYC).", "r²SCAN single point (10 atoms, 432 k-points, spin-polarised): 42 s on 16 vCPUs (AMD EPYC).", "Together these used 57 vCPU-minutes."]}}